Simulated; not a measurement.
{"guest": "Nb", "face": "tetragonal MoSi₂(110)", "about": "Nb in place of Si, from the face inwards. That bears on whether it gathers at the face of a growing film of MoSi2, or is buried in it. The face was cut from the crystal with a = 3.22, c = 7.87 Å, with Mo and Si outermost.", "method": "Plane-wave PAW DFT in VASP 6.6.1, with its usual datasets at 450 eV. rev-vdW-DF2 made the structures, from the proposals of the learned potential PET-MAD. RPBE, BEEF-vdW and r²SCAN+rVV10 are single points on those, with all lengths scaled to each one's own lattice. The face is an ideal one, in a small cell with no other defect, and energies are electronic unless they say otherwise. The slab is Mo18Si36, 11.4 Å thick with its lowest 18 atoms held, in a cell of 0.54 nm² by 24.9 Å. Its k-mesh is 3×3 for structures and 5×5 for energies, which are extrapolated from a Gaussian smearing of 0.2 eV, and have a dipole correction. The slab's runs have no spin, and each state was tested for a magnet from one start in rev-vdW-DF2. Against rev-vdW-DF2's, lengths are +0.5% in RPBE, +0.0% in BEEF-vdW, -0.5% in r²SCAN+rVV10. The guest is counted from solid Nb, and the atom that it replaces from solid Si, which needn't be in equilibrium with this compound.", "search": "One Si atom was replaced in each of 3 of its planes. At each site, PET-MAD relaxed 32 starts up to 1.5 Å off the site, and DFT the lowest one or two that stayed within 2.4 Å of it and left the other atoms on theirs. Any structure in which whole planes of the film had slid was set aside, even if lower, since these values are for the unfaulted film. The guest may be lower between the atoms, on top of the face, or where a neighbour has filled the site, none of which is sought here, and nor is any barrier.", "known_errors": ["Our check against measurements, mostly quoted ones, had only lone atoms in pure metals, with no halogen and only two on a lattice site. It added the interstitials' zero-point energies. For the deepest H's energy against the enthalpy of solution in the bulk, in 14 cases (H), rev-vdW-DF2 was off by a mean 0.11 eV (24% of their mean size), and by 21% in the changes between them, which met our mark. The first figure is 42% in RPBE, 52% in BEEF-vdW and 23% in r²SCAN+rVV10. For the face's state against the deepest, beside the enthalpy of segregation, in 15 cases (C, S, Si and H), rev-vdW-DF2 was off by a mean 0.29 eV (23% of their mean size), and by 56% in the changes between them, which missed our mark. The first figure is 25% in RPBE, 25% in BEEF-vdW and 30% in r²SCAN+rVV10. Those on a lattice site were off by 0.70 eV (50%) and 0.75 eV (79%), against measurements that we had marked beforehand as weak.", "In random samples, the differences between a case's states and tops moved by a mean 0.01 eV (1% of their mean size) and at most 0.10 eV, in 174 cases, with two more k-points each way in rev-vdW-DF2. Lone atoms' formation energies then moved by a mean 0.01 eV (1% of their mean size) and at most 0.14 eV, in 171 cases. The Bader charges' grid wasn't tested.", "Our DFT code, a second code with its own datasets, differed on the energies between states and tops by a mean 0.02 eV (1% of their mean size) and at most 0.14 eV, in 122 cases, and in r²SCAN+rVV10 by a mean 0.02 eV (1% of their mean size) and at most 0.15 eV, in 122 cases. It didn't repeat the formation energies.", "On lattice sites, a larger slab moved those differences in rev-vdW-DF2 by a mean 0.11 eV (13% of their mean size) and at most 0.53 eV, in 18 cases, and the formation energies by a mean 0.09 eV (5% of their mean size) and at most 0.59 eV, in 20 cases.", "Between the atoms, a larger slab moved those differences in rev-vdW-DF2 by a mean 0.08 eV (4% of their mean size) and at most 0.37 eV, in 9 cases, and the formation energies by a mean 0.05 eV (4% of their mean size) and at most 0.20 eV, in 9 cases.", "With three times the starts, on the same potential, 1 of 119 states and 1 of 15 tops were new or over 0.05 eV lower."], "sites": [{"site_under_the_outermost_atoms_Å": 0.0, "the_guest_lies": "in the site", "formation_energy_eV": {"rev-vdW-DF2": 0.29, "RPBE": 0.26, "BEEF-vdW": 0.3, "r²SCAN+rVV10": 0.33, "range": "0.07 eV, 24% of their mean size", "signs": "agree"}, "energy_over_that_at_4.5_Å_eV": {"rev-vdW-DF2": -1.94, "RPBE": -1.99, "BEEF-vdW": -2.01, "r²SCAN+rVV10": -2.07, "range": "0.13 eV, 6% of their mean size", "signs": "agree"}, "in_rev-vdW-DF2": {"move_off_the_site_Å": 0.21, "height_over_the_clean_face's_outermost_atoms_Å": 0.2, "nearest_neighbours_Å": {"Si": [2.6, 2.64, 2.64, 2.78], "Mo": [2.69, 2.69, 2.69, 2.8]}, "bader_charge_e": 0.78, "largest_move_of_a_film_atom_Å": 0.12, "it_and_its_neighbours_Å": "Nb 0.00 0.00 0.20; Si 1.30 -2.25 0.12; Si 1.29 2.30 0.11; Si -2.64 0.03 0.11; Mo -1.33 2.31 -0.12; Mo 2.67 0.00 -0.11; Mo -1.34 -2.31 -0.11; Si -0.66 1.14 -2.25; Mo 0.66 -1.14 -2.27"}}, {"site_under_the_outermost_atoms_Å": 2.3, "the_guest_lies": "in the site", "formation_energy_eV": {"rev-vdW-DF2": 1.73, "RPBE": 1.75, "BEEF-vdW": 1.8, "r²SCAN+rVV10": 1.93, "range": "0.20 eV, 11% of their mean size", "signs": "agree"}, "energy_over_that_at_4.5_Å_eV": {"rev-vdW-DF2": -0.5, "RPBE": -0.5, "BEEF-vdW": -0.51, "r²SCAN+rVV10": -0.47, "range": "0.04 eV, 8% of their mean size", "signs": "agree"}, "in_rev-vdW-DF2": {"move_off_the_site_Å": 0.24, "height_over_the_clean_face's_outermost_atoms_Å": -2.02, "nearest_neighbours_Å": {"Mo": [2.51, 2.66, 2.7, 2.7, 2.87], "Si": [2.66, 2.67, 2.67, 2.74, 2.82, 3.04, 3.04]}, "bader_charge_e": 0.85, "largest_move_of_a_film_atom_Å": 0.35, "it_and_its_neighbours_Å": "Nb 0.00 0.00 -2.02; Mo 0.71 -1.24 0.04; Mo -1.32 2.29 -2.28; Si 1.32 -2.30 -2.25; Si 1.36 2.29 -2.27; Si -2.66 -0.03 -2.27; Mo 2.68 -0.06 -2.31; Mo -1.30 -2.35 -2.31; Si -0.70 1.20 0.34; Si -0.65 1.12 -4.53; Mo 0.68 -1.18 -4.56; Si 1.98 1.03 0.04; Si -1.89 -1.20 0.04"}}, {"site_under_the_outermost_atoms_Å": 4.5, "the_guest_lies": "in the site", "formation_energy_eV": {"rev-vdW-DF2": 2.24, "RPBE": 2.25, "BEEF-vdW": 2.31, "r²SCAN+rVV10": 2.4, "range": "0.16 eV, 7% of their mean size", "signs": "agree"}, "in_rev-vdW-DF2": {"move_off_the_site_Å": 0.14, "height_over_the_clean_face's_outermost_atoms_Å": -4.41, "nearest_neighbours_Å": {"Mo": [2.61, 2.65, 2.67, 2.67, 2.77], "Si": [2.65, 2.66, 2.68, 2.68, 2.76, 3.15, 3.15]}, "bader_charge_e": 0.87, "largest_move_of_a_film_atom_Å": 0.15, "it_and_its_neighbours_Å": "Nb 0.00 0.00 -4.41; Mo 0.70 -1.21 -2.21; Mo -1.32 2.30 -4.55; Si 1.33 -2.30 -4.53; Si -0.67 1.16 -2.11; Mo 2.67 -0.03 -4.54; Mo -1.31 -2.32 -4.54; Si 1.34 2.31 -4.54; Si -2.67 0.00 -4.54; Si -0.66 1.15 -6.83; Mo 0.67 -1.17 -6.83; Si 1.99 1.09 -2.22; Si -1.94 -1.17 -2.22"}}], "run_times": ["rev-vdW-DF2 single points on a crystal at several volumes in VASP, 3 runs (1 to 3 atoms): 382 to 444 s each on 16 vCPUs (AMD EPYC).", "RPBE single points on a crystal at several volumes in VASP, 3 runs (1 to 3 atoms): 23 to 72 s each on 16 vCPUs (AMD EPYC, Intel Xeon).", "BEEF-vdW single points on a crystal at several volumes in VASP, 3 runs (1 to 3 atoms): 380 to 454 s each on 16 vCPUs (AMD EPYC).", "r²SCAN+rVV10 single points on a crystal at several volumes in VASP, 3 runs (1 to 3 atoms): 96 to 568 s each on 16 vCPUs (AMD EPYC).", "a search with the learned potential PET-MAD, 4 runs (54 atoms): 34 to 50 s each on 16 vCPUs (AMD EPYC, Intel Xeon).", "rev-vdW-DF2 relaxation of a slab in VASP, with the learned potential PET-MAD choosing the steps, 5 runs (54 atoms): 353 to 785 s each on 16 vCPUs (AMD EPYC, Intel Xeon).", "rev-vdW-DF2 single point on a slab in VASP, with Bader's charges by critic2, 4 runs (54 atoms): 416 to 851 s each on 16 vCPUs (AMD EPYC).", "RPBE, BEEF-vdW and r²SCAN+rVV10 single points on a slab in VASP, 4 runs (54 atoms): 2,001 to 3,301 s each on 16 vCPUs (AMD EPYC, Intel Xeon).", "rev-vdW-DF2 test for spin in VASP, 4 runs (54 atoms): 897 to 5,348 s each on 16 vCPUs (AMD EPYC, Intel Xeon)."]}